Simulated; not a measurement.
{"formula": "NiO2", "space_group": "P-3m1", "property": "core-level binding energy in X-ray photoemission", "of": {"line": "O 1s"}, "method": {"name": "HSE06 without the valence electrons' spin–orbit coupling, with a core electron taken out of one atom in a supercell of 54 atoms, and the valence electrons relaxed (ΔSCF)", "program": "dft", "known_error": "In our tests without moments, this calculation in HSE06 missed 25 measured lines of B to Ti by 0.45 eV on average, mostly on the low side."}, "notes": ["The hole leaves the supercell charged. The DFT code adds 0.22 eV for its periodic images, with the electrons' permittivity of 4.4 to 13.5 that it gives in r²SCAN.", "Counted from the valence band's top, an energy tells as much of that top as of the atom's charge, and a spectrum that is counted from the Fermi level would lie higher.", "The energies are the calculation's own, with no measured line to set their scale. In the supercell, the DFT code's search for a lower state of the electrons was off. Satellites, vibrations and surfaces are left out.", "The remaining notes are on the crystal's structure and ground state.", "In a compound of low-spin Fe, Co or Ni without moments, the gap in r²SCAN+U+rVV10 can be too wide as well as too narrow."], "values": {"binding_energy_from_the_valence_band_top_eV": 526.83, "counted_from": "the valence band's top"}, "structure": {"cell": {"a": 2.77, "c": 4.35}, "sites": [["Ni", "1a", 0, 0, 0], ["O", "2d", "1/3", "2/3", 0.2171]], "relaxed_in": "r²SCAN+U+rVV10 (U = 2.4 eV on Ni)", "starting_structure": "a calculated one from the Materials Project"}, "ground_state": {"method": "r²SCAN+U+rVV10", "program": "dft", "energy_above_hull_meV_per_atom": 156, "magnetic_order": "none"}, "notes_on_the_results": {"notes": ["The same calculation in plain r²SCAN gives 528.27 eV. Part of that difference is the core's own, and alike in all of the element's crystals."]}, "run_times": {"this_property": ["HSE06 single point (3 atoms, 450 k-points): 6 s on 16 vCPUs (Intel Xeon).", "r²SCAN DFPT permittivity and Born charges with their ground state (3 atoms, 756 k-points, 756-point k-mesh for the density and further k-points of its own for the field's response): 16 s on 4 vCPUs (AMD EPYC).", "pydefect, image-charge correction: 1 s on 4 vCPUs (AMD EPYC).", "HSE06 ΔSCF core-level binding energy from a ground state and a spin-polarised core-hole run (54 atoms, 18 k-points): 29 min on 16 vCPUs (AMD EPYC).", "r²SCAN+U+rVV10 single point (3 atoms, 324 k-points): 6 s on 4 vCPUs (AMD EPYC).", "r²SCAN single point (3 atoms, 324 k-points): 3 s on 4 vCPUs (AMD EPYC).", "r²SCAN ΔSCF core-level binding energy from a ground state and a spin-polarised core-hole run (54 atoms, 18 k-points): 45 s on 16 vCPUs (AMD EPYC).", "Together these used 8.1 vCPU-hours."]}}